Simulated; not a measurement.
{"formula": "Ge3SeS2", "space_group": "P2_1/m", "property": "point defect", "of": {"defect": "Ga on Ge's site", "site": ["Ge", "2e", 0.3393, 0.25, 0.8312]}, "method": {"name": "r²SCAN+rVV10 supercell at one k-point, searched from several starting structures in PBEsol, corrected for its size, and set against HSE06's band edges", "program": "VASP 6.6.1, with our DFT code for the band edges and the permittivity, and pydefect 0.10.1 for the correction"}, "caution": "Some of these results are doubtful; see the notes after them.", "values": {"host_band_gap_eV": 0.9, "stable_charges": [0, -1], "transition_levels": [{"charges": "0/-1", "above_valence_band_eV": 0.03, "below_conduction_band_eV": 0.87, "kind": "probably a shallow acceptor"}], "formation_energy_with_fermi_level_at_valence_band_top_eV": {"0": 1.0, "-1": 1.03}, "formation_energy_with_fermi_level_in_mid_gap_eV": 0.58, "growth_for_these_energies": {"favours_the_defect": "most", "chemical_potentials_from_elements_at_0_K_eV": {"Ga": -1.14, "Ge": 0.0}, "in_equilibrium_with": ["the phases into which the crystal would decompose, in its place", "elemental Ge", "solid GeS₂ from the Materials Project", "solid Ga₂S₃ from the Materials Project"]}, "unpaired_electrons": {"0": 1, "-1": 0}}, "structure": {"cell": {"a": 5.785, "b": 3.664, "c": 12.435, "beta": 98.87}, "sites": [["Ge", "2e", 0.1215, 0.25, 0.1519], ["Ge", "2e", 0.255, 0.25, 0.4931], ["Ge", "2e", 0.3393, 0.25, 0.8312], ["Se", "2e", 0.5227, 0.25, 0.2841], ["S", "2e", 0.7333, 0.25, 0.9491], ["S", "2e", 0.9478, 0.25, 0.6117]], "relaxed_in": "r²SCAN+rVV10", "starting_structure": "a calculated one from the Alexandria database"}, "ground_state": {"method": "r²SCAN+rVV10", "program": "our DFT code", "energy_above_hull_meV_per_atom": 64, "magnetic_order": "none"}, "notes_on_the_results": {"notes": ["Charges from +1 to −1 were calculated, in a supercell of 72 atoms whose images lie 11.6 Å apart. There, at one mean-value k-point, away from Γ, VASP relaxed ten defect structures with PBEsol, and then, with r²SCAN+rVV10, the best at each charge that the defect held. A relaxation stops, often at its first step in the second functional, once it is predicted to gain under 4 meV more in the first or 8 meV in the second, and that gain is counted. One that runs out of steps may have up to 50 meV left. The size correction (after Kumagai and Oba) uses a static permittivity of 18 to 32 by axis. Of three sites it is on the one that is lowest at a charge of −1, by 0.04 and 0.12 eV in PBEsol. Its other charges were started only there, and on another site its levels may differ.", "Aligned by the mean electrostatic potential, HSE06's valence-band top lies 0.14 eV below r²SCAN+rVV10's, and its conduction-band bottom 0.19 eV above r²SCAN+rVV10's, whose gap is 0.57 eV with the supercell's settings. Unless it is said below, a deep level stays put while those edges move, so its depth changes by that edge's shift.", "At a charge of 0 the hole has a wide orbital made of the band's own states, so that hole's energy is counted from the valence-band top, and moves with it from r²SCAN to HSE06.", "At a charge of −1, it has 2 Se at 2.59 Å, 1 S at 2.74 Å and 2 Ge at 2.84 to 2.87 Å, where Ge had 1 S at 2.51 Å and 2 Se at 2.53 Å (of which 1 S is now 3.27 Å away), and lies 0.6 Å off the site. At a charge of 0, with one unpaired electron, it has 2 Se at 2.55 Å, 1 S at 2.60 Å and 2 Ge at 2.82 to 2.85 Å, where Ge had 1 S at 2.51 Å and 2 Se at 2.53 Å (of which 1 S is now 3.44 Å away), and lies 0.8 Å off the site.", "These energies put the crystal 64 meV per atom above its competing phases of other formulas, so it is taken as level with them, which narrows the chemical potentials' range or fixes them.", "No growth is in equilibrium with so unstable a crystal. Its own atoms' chemical potentials are on average 0.06 eV higher than those that are used, and one element's may be many times that, which would shift the formation energies, but not the levels.", "The level (0/−1) is probably shallow, since nearly all of its depth is the correction for the cell's size. Only the nearest neighbours are listed, so longer bonds may be left out.", "The remaining notes are on the crystal's structure and ground state.", "At its size, the gap in r²SCAN+rVV10 is typically 20 to 40% too narrow, by our tests, and can be under half the real one."], "on_the_method": {"known_error": "Twenty donors' levels were 0.15 eV from measured ones on average, but the seven deeper than 0.1 eV were 0.4 off and the worst 1.4; formation energies were 0.5 eV off for Schottky and Frenkel pairs, nearly all in halides, and a like calculation of neutral oxygen vacancies was 0.8 eV off."}}, "run_times": {"this_property": ["Our DFT code, r²SCAN single point, 2 runs (12 atoms): 9 s (40 k-points) and 20 s (144 k-points) on 4 vCPUs (AMD EPYC).", "Our DFT code, r²SCAN single point with band energies (12 atoms, 100 k-points, bands at 148 k-points): 15 s on 16 vCPUs (AMD EPYC).", "Our DFT code, r²SCAN single point with band energies, 2 runs (12 atoms, 100 k-points): 17 s (bands at 22 k-points) and 17 s (bands at 30 k-points) on 4 vCPUs (AMD EPYC).", "Our DFT code, HSE06 single point with band energies (12 atoms, 70 k-points, bands at 6 k-points): 3.4 min on 16 vCPUs (AMD EPYC).", "Our DFT code, r²SCAN single point with band energies (12 atoms, 70 k-points, bands at 4 k-points): 19 s on 4 vCPUs (AMD EPYC).", "Our DFT code, r²SCAN DFPT Γ-point phonons, permittivity and Born charges with their ground state (12 atoms, 100 k-points, further k-points of its own for the field's response): 1.7 min on 16 vCPUs (AMD EPYC).", "pydefect, finite-size charge corrections, 9 runs: 2 to 3 s each on 4 vCPUs (AMD EPYC), summing to 23 s.", "Its runs, timed or not, include those on the perfect crystal, and any on an element, but not those behind its hull of competing phases."]}}